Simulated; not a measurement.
{"formula": "La3Al3Sn2", "space_group": "Cmcm", "property": "relaxed structure and formation energy", "method": {"name": "r²SCAN", "program": "dft", "known_error": "On alloys and other crystals with few anions or none in our tests, it missed measured formation enthalpies by 0.05 eV per atom and volumes by 1.5% on average. Its competing phases and elements may have used any of our builds. Put on one zero, their energies agreed within 0.13 meV per atom in nine of ten, but about one magnetic run in fifty ended in another state."}, "notes": ["The values with spin–orbit coupling rest on a further run, with no atom moved. All the others leave it out.", "The hull is built from a list of measured and predicted phases of these elements, in the same method. Most of those were relaxed by a learned potential and then loosely by DFT, which in a few left the potential's cell as it was.", "The states at the Fermi level are averaged over about 0.1 eV.", "A label such as La1 counts that element's sites, in the structure's order.", "The formation energy is relative to double hcp La, fcc Al and grey Sn.", "Our list of phases has no other structure of this formula, so none was compared.", "r²SCAN puts grey tin, the reference for Sn, about 0.1 eV per atom too far below white tin, the metal (against the real difference in Mehl et al., arXiv:2010.07168). So a metal's formation energy can be about 0.1 eV too high for each Sn atom, as our fit to measured intermetallics also finds, with a wide scatter. That changes its energy above the hull only where elemental Sn is a competing phase."], "values": {"formation_energy_eV_per_atom": -0.623, "energy_above_hull_meV_per_atom": 78, "cohesive_energy_eV_per_atom": 4.26, "band_gap_eV": 0.0, "states_at_fermi_level_per_eV_per_atom": 0.54, "unenhanced_sommerfeld_coefficient_mJ_per_K2_per_mol_of_atoms": 1.26, "density_g_per_cm3": 5.42, "volume_Å3_per_atom": 28.13, "magnetic_order": "none", "formation_energy_with_spin_orbit_eV_per_atom": -0.625, "band_gap_with_spin_orbit_eV": 0.0, "states_at_fermi_level_with_spin_orbit_per_eV_per_atom": 0.53, "dimensions_of_bonding": 3, "is_polar": false, "nearest_neighbours_Å": {"Al–Al": 2.48, "Al–Sn": 2.69, "La–Al": 3.19}, "neighbours": {"La1": "5 Al (2 at 3.19, 1 at 3.22 and 2 at 3.58 Å) and 4 Sn at 3.33 Å", "La2": "7 Al (2 at 3.32, 4 at 3.52 and 1 at 3.66 Å) and 4 Sn (2 at 3.35, 1 at 3.51 and 1 at 3.57 Å)", "Al1": "2 Sn at 2.85 Å (104° apart) and 7 La (1 at 3.22, 4 at 3.52 and 2 at 3.58 Å)", "Al2": "1 Al at 2.48 Å, 2 Sn at 2.69 Å and 6 La at 3.19 to 3.66 Å", "Sn": "3 Al (2 at 2.69 and 1 at 2.85 Å) and 6 La at 3.33 to 3.57 Å"}, "lowest_mixture_of_other_formulas": [{"formula": "LaAl3", "space_group": "P6_3/mmc", "share_of_atoms": 0.5, "formation_energy_eV_per_atom": -0.481, "structure_is_from": "the Materials Project"}, {"formula": "LaSn", "space_group": "Cmcm", "share_of_atoms": 0.5, "formation_energy_eV_per_atom": -0.919, "structure_is_from": "the Materials Project"}], "energy_above_that_mixture_meV_per_atom": 78}, "structure": {"cell": {"a": 4.472, "b": 12.022, "c": 16.745}, "sites": [["La", "4c", 0, 0.0704, 0.25], ["La", "8f", 0, 0.3622, 0.0931], ["Al", "4c", 0, 0.8028, 0.25], ["Al", "8f", 0, 0.0611, 0.0597], ["Sn", "8f", 0, 0.3429, 0.616]], "relaxed_in": "r²SCAN", "before_relaxation": {"source": "a guess, made by putting other elements into a known structure and scaling its cell", "space_group": "Cmcm", "cell": {"a": 4.357, "b": 12.168, "c": 16.941}, "sites": [["La", "4c", 0, 0.0551, 0.25], ["La", "8f", 0, 0.3491, 0.0905], ["Al", "4c", 0, 0.7794, 0.25], ["Al", "8f", 0, 0.0691, 0.0586], ["Sn", "8f", 0, 0.3563, 0.6208]]}}, "notes_on_the_results": {"notes": ["DFT reaches this structure both by itself and after a learned potential has taken the relaxation's first steps. No distortion of lower symmetry was looked for, except any that an order of spins or orbitals brings, so the crystal may be unstable against one.", "No lower state came from starting with parallel or opposed spins."]}, "run_times": {"relaxation_and_ground_state": ["The learned potential PET-MAD, first guess at the structure, which DFT may not use (16 atoms): 16 s on 4 vCPUs (AMD EPYC).", "r²SCAN single point, 3 runs (16 atoms): from 19 s (96 k-points, light settings) to 37 s (24 k-points, spin-polarised) on 4 vCPUs (AMD EPYC), summing to 92 s.", "r²SCAN single point, 9 runs: from 13 s (16 atoms, 96 k-points, spin-polarised, light settings) to 27 s (32 atoms, 48 k-points, spin-polarised, light settings) on 16 vCPUs (AMD EPYC), summing to 2.9 min.", "r²SCAN relaxation, 2 runs (16 atoms): 15 s (40 k-points, 6 steps) and 24 s (96 k-points, 7 steps) on 16 vCPUs (AMD EPYC).", "r²SCAN single point with band energies (16 atoms, 120 k-points, bands at 112 k-points): 31 s on 16 vCPUs (Intel Xeon).", "r²SCAN single point with density of states (16 atoms, 54 k-points, 432-point k-mesh for the density of states): 17 s on 16 vCPUs (AMD EPYC).", "r²SCAN+SOC single point with density of states (16 atoms, 54 k-points, 432-point k-mesh for the density of states): 65 s on 16 vCPUs (AMD EPYC).", "Together these used 94 vCPU-minutes."]}}